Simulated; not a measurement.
{"series": "The ions of CoHClₙ, in the gas", "what_changes": "the number of Cl ligands, n", "about": "These values are gathered from the members' own records, and the series may have further members that aren't given here. A pair of members is compared in the methods that have both. The methods disagree on it if two put it in opposite orders, each by more than any stated margin, and it's otherwise too close to tell if one is within that margin. Signs are counted likewise. A percentage is null where the mean size is within the margin. Agreement between methods doesn't show that they're right.", "quantities": [{"quantity": "the vertical ionisation energy, in eV", "methods_and_checks": ["Single points in PySCF, in a triple-zeta basis with diffuse functions (quadruple zeta for CCSD(T)), on ωB97X-D3(BJ) structures, with a shared spin–orbit shift and, unless the value is vertical, zero-point energy. A member may never have been made. The check that follows covers only the members that are marked as within it. On 24 measured vertical ionisation energies of transition metals' compounds (d⁰ and d¹⁰ halides and oxides, metallocenes and two carbonyls), ωB97M-V is off by a mean of 0.22 eV (2.3%), which passes the limit of 5% that was set beforehand, as do its trends."], "members": [{"member": "CoH", "note": "In the reference determinant of CCSD(T), CoH is a mixture of spins (⟨S²⟩ is 2.36, against 2.00 for a pure triplet), which makes CCSD(T) and B2GP-PLYP-D3(BJ) less sure. In B2GP-PLYP-D3(BJ), CoH slid away from the electronic state that it started in.", "ωB97M-V": 8.06, "PBE0-D3(BJ)": 7.95, "r²SCAN-D4": 8.18, "B2GP-PLYP-D3(BJ)": 7.49, "CCSD(T)": 7.9}, {"member": "CoHCl", "ωB97M-V": 10.85, "PBE0-D3(BJ)": 10.58, "r²SCAN-D4": 10.14, "B2GP-PLYP-D3(BJ)": 10.82, "CCSD(T)": 10.78}, {"member": "CoHCl2", "note": "In the reference determinant of CCSD(T), CoHCl2 is a mixture of spins (⟨S²⟩ is 2.32, against 2.00 for a pure triplet), which makes CCSD(T) and B2GP-PLYP-D3(BJ) less sure.", "ωB97M-V": 10.48, "PBE0-D3(BJ)": 10.15, "r²SCAN-D4": 9.78, "B2GP-PLYP-D3(BJ)": 10.26, "CCSD(T)": 10.22}], "agreement": {"margin": 0.05, "all methods": {"on_each_member's_sign": {"agree": 3, "disagree": 0}, "on_each_pair's_order": {"agree": 3, "disagree": 0}}, "PBE0-D3(BJ) against ωB97M-V": {"on_each_member's_sign": {"agree": 3, "disagree": 0}, "on_each_pair's_order": {"agree": 3, "disagree": 0}, "mean_difference": -0.237, "mean_absolute_difference_as_percent_of_the_mean_size": 2.4, "mean_absolute_difference_in_changes_between_members_as_percent_of_their_mean_size": 7.9}, "r²SCAN-D4 against ωB97M-V": {"on_each_member's_sign": {"agree": 3, "disagree": 0}, "on_each_pair's_order": {"agree": 3, "disagree": 0}, "mean_difference": -0.43, "mean_absolute_difference_as_percent_of_the_mean_size": 5.2, "mean_absolute_difference_in_changes_between_members_as_percent_of_their_mean_size": 29.7}, "B2GP-PLYP-D3(BJ) against ωB97M-V": {"on_each_member's_sign": {"agree": 3, "disagree": 0}, "on_each_pair's_order": {"agree": 3, "disagree": 0}, "mean_difference": -0.273, "mean_absolute_difference_as_percent_of_the_mean_size": 2.8, "mean_absolute_difference_in_changes_between_members_as_percent_of_their_mean_size": 19.4}, "CCSD(T) against ωB97M-V": {"on_each_member's_sign": {"agree": 3, "disagree": 0}, "on_each_pair's_order": {"agree": 3, "disagree": 0}, "mean_difference": -0.163, "mean_absolute_difference_as_percent_of_the_mean_size": 1.7, "mean_absolute_difference_in_changes_between_members_as_percent_of_their_mean_size": 6.8}}}, {"quantity": "the adiabatic ionisation energy, in eV", "methods_and_checks": ["Single points in PySCF, in a triple-zeta basis with diffuse functions (quadruple zeta for CCSD(T)), on ωB97X-D3(BJ) structures, with a shared spin–orbit shift and, unless the value is vertical, zero-point energy. A member may never have been made. Each ion has the lowest form that any start reached. Other isomers weren't searched for, and may lie lower. The check that follows covers only the members that are marked as within it. On 23 measured adiabatic ionisation energies of transition metals' compounds (small oxides, carbonyls, Cp compounds and three monofluorides), ωB97M-V is off by a mean of 0.22 eV (2.9%), which passes the limit of 5% that was set beforehand, as do its trends."], "members": [{"member": "CoH", "note": "In the reference determinant of CCSD(T), CoH is a mixture of spins (⟨S²⟩ is 2.36, against 2.00 for a pure triplet), which makes CCSD(T) and B2GP-PLYP-D3(BJ) less sure. In B2GP-PLYP-D3(BJ), CoH slid away from the electronic state that it started in.", "ωB97M-V": 8.07, "PBE0-D3(BJ)": 7.96, "r²SCAN-D4": 8.19, "B2GP-PLYP-D3(BJ)": 7.5, "CCSD(T)": 7.9}, {"member": "CoHCl", "note": "CoHCl⁺ has 1 stretched or broken Co–H bond (2.92 Å) and 1 new Cl–H contact at a bonding distance (1.29 Å). So this value isn't comparable with an intact ion's.", "ωB97M-V": 8.47, "PBE0-D3(BJ)": 8.6, "r²SCAN-D4": 8.8, "B2GP-PLYP-D3(BJ)": 8.31, "CCSD(T)": 8.7}, {"member": "CoHCl2", "note": "CoHCl2⁺ has 1 stretched or broken Co–H bond (2.89 Å) and 1 new Cl–H contact at a bonding distance (1.29 Å). So this value isn't comparable with an intact ion's. In the reference determinant of CCSD(T), CoHCl2 is a mixture of spins (⟨S²⟩ is 2.32, against 2.00 for a pure triplet), which makes CCSD(T) and B2GP-PLYP-D3(BJ) less sure.", "ωB97M-V": 8.09, "PBE0-D3(BJ)": 8.12, "r²SCAN-D4": 8.63, "B2GP-PLYP-D3(BJ)": 7.89, "CCSD(T)": 8.29}], "agreement": {"margin": 0.05, "all methods": {"on_each_member's_sign": {"agree": 3, "disagree": 0}, "on_each_pair's_order": {"agree": 2, "disagree": 0, "too_close_to_tell": 1}}, "PBE0-D3(BJ) against ωB97M-V": {"on_each_member's_sign": {"agree": 3, "disagree": 0}, "on_each_pair's_order": {"agree": 2, "disagree": 0, "too_close_to_tell": 1}, "mean_difference": 0.0167, "mean_absolute_difference_as_percent_of_the_mean_size": 1.1, "mean_absolute_difference_in_changes_between_members_as_percent_of_their_mean_size": 60.0}, "r²SCAN-D4 against ωB97M-V": {"on_each_member's_sign": {"agree": 3, "disagree": 0}, "on_each_pair's_order": {"agree": 2, "disagree": 0, "too_close_to_tell": 1}, "mean_difference": 0.33, "mean_absolute_difference_as_percent_of_the_mean_size": 4.0, "mean_absolute_difference_in_changes_between_members_as_percent_of_their_mean_size": 105.0}, "B2GP-PLYP-D3(BJ) against ωB97M-V": {"on_each_member's_sign": {"agree": 3, "disagree": 0}, "on_each_pair's_order": {"agree": 2, "disagree": 0, "too_close_to_tell": 1}, "mean_difference": -0.31, "mean_absolute_difference_as_percent_of_the_mean_size": 3.8, "mean_absolute_difference_in_changes_between_members_as_percent_of_their_mean_size": 102.5}, "CCSD(T) against ωB97M-V": {"on_each_member's_sign": {"agree": 3, "disagree": 0}, "on_each_pair's_order": {"agree": 2, "disagree": 0, "too_close_to_tell": 1}, "mean_difference": 0.0867, "mean_absolute_difference_as_percent_of_the_mean_size": 2.4, "mean_absolute_difference_in_changes_between_members_as_percent_of_their_mean_size": 100.0}}}, {"quantity": "the adiabatic electron affinity, in eV", "methods_and_checks": ["Single points in PySCF, in a triple-zeta basis with diffuse functions (quadruple zeta for CCSD(T)), on ωB97X-D3(BJ) structures, with a shared spin–orbit shift and, unless the value is vertical, zero-point energy. A member may never have been made. Each ion has the lowest form that any start reached. Other isomers weren't searched for, and may lie lower. The check that follows covers only the members that are marked as within it. On 36 measured adiabatic electron affinities of transition metals' compounds (mostly oxides and carbonyls, with only two halides), ωB97M-V is off by a mean of 0.20 eV (9.8%), which passes the limit of 12% that was set beforehand, as do its trends."], "members": [{"member": "CoH", "note": "The methods disagree on the spin of CoH⁻: the doublet is lower in B2GP-PLYP-D3(BJ), by up to 0.23 eV. The relaxed CoH⁻ is taken as the quartet in every method. In the reference determinant of CCSD(T), CoH is a mixture of spins (⟨S²⟩ is 2.36, against 2.00 for a pure triplet), which makes CCSD(T) and B2GP-PLYP-D3(BJ) less sure. Its own record has more doubts.", "ωB97M-V": 0.5, "PBE0-D3(BJ)": 0.64, "r²SCAN-D4": 0.76, "B2GP-PLYP-D3(BJ)": 0.7, "CCSD(T)": 0.64}, {"member": "CoHCl", "ωB97M-V": 2.09, "PBE0-D3(BJ)": 1.96, "r²SCAN-D4": 2.21, "B2GP-PLYP-D3(BJ)": 2.23, "CCSD(T)": 2.01}, {"member": "CoHCl2", "note": "In the reference determinant of CCSD(T), CoHCl2 is a mixture of spins (⟨S²⟩ is 2.32, against 2.00 for a pure triplet), which makes CCSD(T) and B2GP-PLYP-D3(BJ) less sure.", "ωB97M-V": 3.4, "PBE0-D3(BJ)": 3.25, "r²SCAN-D4": 2.92, "B2GP-PLYP-D3(BJ)": 3.53, "CCSD(T)": 3.21}], "agreement": {"margin": 0.05, "all methods": {"on_each_member's_sign": {"agree": 3, "disagree": 0}, "on_each_pair's_order": {"agree": 3, "disagree": 0}}, "PBE0-D3(BJ) against ωB97M-V": {"on_each_member's_sign": {"agree": 3, "disagree": 0}, "on_each_pair's_order": {"agree": 3, "disagree": 0}, "mean_difference": -0.0467, "mean_absolute_difference_as_percent_of_the_mean_size": 7.0, "mean_absolute_difference_in_changes_between_members_as_percent_of_their_mean_size": 10.0}, "r²SCAN-D4 against ωB97M-V": {"on_each_member's_sign": {"agree": 3, "disagree": 0}, "on_each_pair's_order": {"agree": 3, "disagree": 0}, "mean_difference": -0.0333, "mean_absolute_difference_as_percent_of_the_mean_size": 14.4, "mean_absolute_difference_in_changes_between_members_as_percent_of_their_mean_size": 25.5}, "B2GP-PLYP-D3(BJ) against ωB97M-V": {"on_each_member's_sign": {"agree": 3, "disagree": 0}, "on_each_pair's_order": {"agree": 3, "disagree": 0}, "mean_difference": 0.157, "mean_absolute_difference_as_percent_of_the_mean_size": 7.8, "mean_absolute_difference_in_changes_between_members_as_percent_of_their_mean_size": 2.4}, "CCSD(T) against ωB97M-V": {"on_each_member's_sign": {"agree": 3, "disagree": 0}, "on_each_pair's_order": {"agree": 3, "disagree": 0}, "mean_difference": -0.0433, "mean_absolute_difference_as_percent_of_the_mean_size": 6.8, "mean_absolute_difference_in_changes_between_members_as_percent_of_their_mean_size": 11.4}}}, {"quantity": "the peak of the total cross section for ionisation by electrons, in Å²", "methods_and_checks": ["The binary-encounter-Bethe (BEB) model, on PySCF's Hartree–Fock orbitals with its threshold moved to DFT's ionisation energy, or on G₀W₀'s levels from ωB97X-D3(BJ). Both have core potentials beyond Ne. On 1 measured peak cross section of a transition metal's compound, BEB on Hartree–Fock's levels is off by 0.30 Å² (2.0%), but that is too few to judge."], "members": [{"member": "CoH", "note": "Hartree–Fock settled in another electronic state than DFT's, so the sum on its levels is rougher than usual. In the reference determinant of CCSD(T), CoH is a mixture of spins (⟨S²⟩ is 2.36, against 2.00 for a pure triplet), which makes CCSD(T) and B2GP-PLYP-D3(BJ) less sure. Its own record has more doubts.", "BEB on Hartree–Fock's levels": 4.49, "BEB on G₀W₀'s levels": 5.0}, {"member": "CoHCl", "BEB on Hartree–Fock's levels": 7.04, "BEB on G₀W₀'s levels": 7.24}, {"member": "CoHCl2", "note": "In the reference determinant of CCSD(T), CoHCl2 is a mixture of spins (⟨S²⟩ is 2.32, against 2.00 for a pure triplet), which makes CCSD(T) and B2GP-PLYP-D3(BJ) less sure.", "BEB on Hartree–Fock's levels": 9.27, "BEB on G₀W₀'s levels": 10.1}], "agreement": {"BEB on G₀W₀'s levels against BEB on Hartree–Fock's levels": {"on_each_member's_sign": {"agree": 3, "disagree": 0}, "on_each_pair's_order": {"agree": 3, "disagree": 0}, "mean_difference": 0.513, "mean_absolute_difference_as_percent_of_the_mean_size": 7.4, "mean_absolute_difference_in_changes_between_members_as_percent_of_their_mean_size": 13.2}}}, {"quantity": "the mean static electronic polarisability, in Å³", "methods_and_checks": ["ωB97M-V without its VV10 term, in PySCF, with all electrons in x2c-TZVPPall and diffuse functions. The polarisability is the electronic part alone, from the dipole in small static fields. The check that follows covers only the members that are marked as within it. On 16 measured polarisabilities (of hydrides, halides, three metallocenes and OsO4), ωB97M-V is off by a mean of 0.31 Å³ (3.6%), which passes the limit of 6% that was set beforehand, as do its trends."], "members": [{"member": "CoH", "note": "In the reference determinant of CCSD(T), CoH is a mixture of spins (⟨S²⟩ is 2.36, against 2.00 for a pure triplet), which makes CCSD(T) and B2GP-PLYP-D3(BJ) less sure. In B2GP-PLYP-D3(BJ), CoH slid away from the electronic state that it started in.", "ωB97M-V": 6.48}, {"member": "CoHCl", "ωB97M-V": 6.5}, {"member": "CoHCl2", "note": "In the reference determinant of CCSD(T), CoHCl2 is a mixture of spins (⟨S²⟩ is 2.32, against 2.00 for a pure triplet), which makes CCSD(T) and B2GP-PLYP-D3(BJ) less sure.", "ωB97M-V": 8.96}]}]}